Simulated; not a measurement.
{"material": "amorphous Si₀.₆Nb₀.₄O₂.₂ on 4H-SiC", "family": "amorphous insulators on GaN and silicon carbide", "design": {"channel": "4H-SiC", "host": "Si", "guest": "Nb", "share": 0.4, "nitrogen": 0}, "what": "one periodic stack of amorphous Si₀.₆Nb₀.₄O₂.₂ and 4H-SiC(0001), with two interfaces", "formula": "Nb12C120H24O78Si138", "method": "Quenched from the melt with the learned potential PET-MAD, and partly relaxed in r²SCAN with the channel's inner planes held. The barriers use this stack's line-up, HSE06 edges for the channel, and dielectric-dependent PBE0 edges for the vibrating glass. The channel is two mirrored halves, whose backs are capped with hydrogen and face each other across a gap.", "check_against_measurements": {"summary": "Barriers for holes were compared with 18 photoemission values from three groups, mostly of simple oxides on GaN. A change of insulator within one group's values was 0.63 eV off, against 1.03 eV for predicting no change, but among the metal oxides alone it was hardly better than predicting no change. Barriers for electrons failed the same check (1.6 eV off, no better than no change), and oxynitrides, the interface's own dipole and the other properties are unchecked.", "properties": {"barrier for holes": {"bar": "missed, with an error in a change of 0.63 eV, where 0.5 was allowed and predicting no change gives 1.03", "least_change_taken_as_resolved": "0.65 eV"}}, "failed": {"barrier for electrons": "an error in a change of 1.63 eV, against a bar of 0.50 and 1.60 for predicting no change"}}, "known_limit": "Against 12 measured cases on GaN and SiC, ten of this method's conduction edges were within about 0.8 eV, as often high as low. MgO's was about 3 eV too low, and that of an oxide of Al and Ti 1.5 eV too high. So a change in the barrier for electrons between insulators was no better than predicting none.", "caveats": ["By our own rule, a cell is partly crystallised if its cations' strongest Bragg peak is over half a perfect crystal's. Glassy ones have 0.15 to 0.4 of it, and some lie between.", "The hybrid's gaps of these glasses can miss those of real films by about 2 eV either way. Silica's is 9.9 eV against a measured 8.9 (Afanas'ev and Stesmans, 2000), and MgO's barriers on GaN are 2.3 eV for holes and 0.1 for electrons, against a measured 1.2 and 2.8 (Supardan and colleagues, 2019)."], "against_photoemission": "This very pair wasn't compared. In the check's SiO₂ on 4H-SiC, the insulator's conduction edge over the channel's valence edge is 0.13 eV above one group's measured value, and the barrier for holes is 0.88 eV above one group's measured value. This design may miss by another amount.", "quench_ps": 13.8, "partly_crystallised": false, "strongest_bragg_peak_of_the_cations": 0.217, "barriers_ev": {"electrons": 0.96, "holes": 2.569}, "r2scan_gap_at_one_k_point_ev": 2.656, "largest_force_left_ev_angstrom": 0.079, "structure_from_learned_potential": {"lattice_angstrom": [[9.228, 5.328, 0.0], [-9.228, 5.328, 0.0], [0.0, 0.0, 45.827]], "sites_fractional": [["Si", 0.9982, 0.4994, 0.5976], ["Si", 0.1601, 0.8299, 0.5993], ["Si", 0.0001, 0.004, 0.5978], ["Si", 0.1656, 0.335, 0.5973], ["Si", 0.3334, 0.6717, 0.5995], ["Si", 0.3267, 0.169, 0.5993], ["Si", 0.5072, 0.5064, 0.5987], ["Si", 0.6651, 0.8329, 0.5978], ["Si", 0.5005, 0.0027, 0.5969], ["Si", 0.6593, 0.3309, 0.5971], ["Si", 0.8325, 0.6705, 0.5957], ["Si", 0.8276, 0.1648, 0.5982], ["C", 0.1658, 0.667, 0.5846], ["C", 0.3295, 0.0009, 0.5863], ["C", 0.1648, 0.1688, 0.5831], ["C", 0.3356, 0.5042, 0.5861], ["C", 0.4994, 0.8345, 0.5843], ["C", 0.4946, 0.3344, 0.5846], ["C", 0.6668, 0.67, 0.583], ["C", 0.8311, 0.9998, 0.5848], ["C", 0.6654, 0.1686, 0.5832], ["C", 0.8303, 0.4996, 0.5843], ["C", 0.0001, 0.8373, 0.5839], ["C", 0.9969, 0.3324, 0.5848], ["Si", 0.1669, 0.6669, 0.5434], ["Si", 0.3321, 0.0001, 0.5439], ["Si", 0.1666, 0.1669, 0.5427], ["Si", 0.334, 0.501, 0.5438], ["Si", 0.4997, 0.8331, 0.5431], ["Si", 0.4984, 0.3334, 0.5433], ["Si", 0.6665, 0.6673, 0.5425], ["Si", 0.8329, 0.9997, 0.5432], ["Si", 0.6667, 0.1671, 0.5427], ["Si", 0.8328, 0.4996, 0.543], ["Si", 0.0005, 0.8345, 0.5429], ["Si", 0.9992, 0.3329, 0.5433], ["C", 0.1667, 0.5, 0.5294], ["C", 0.3333, 0.8333, 0.5294], ["C", 0.1667, 1.0, 0.5294], ["C", 0.3333, 0.3333, 0.5294], ["C", 0.5, 0.6667, 0.5294], ["C", 0.5, 0.1667, 0.5294], ["C", 0.6667, 0.5, 0.5294], ["C", 0.8333, 0.8333, 0.5294], ["C", 0.6667, 1.0, 0.5294], ["C", 0.8333, 0.3333, 0.5294], ["C", 0.0, 0.6667, 0.5294], ["C", 0.0, 0.1667, 0.5294], ["Si", 0.1667, 0.5, 0.4881], ["Si", 0.3333, 0.8333, 0.4881], ["Si", 0.1667, 1.0, 0.4881], ["Si", 0.3333, 0.3333, 0.4881], ["Si", 0.5, 0.6667, 0.4881], ["Si", 0.5, 0.1667, 0.4881], ["Si", 0.6667, 0.5, 0.4881], ["Si", 0.8333, 0.8333, 0.4881], ["Si", 0.6667, 1.0, 0.4881], ["Si", 0.8333, 0.3333, 0.4881], ["Si", 0.0, 0.6667, 0.4881], ["Si", 0.0, 0.1667, 0.4881], ["C", 0.1667, 0.6667, 0.4743], ["C", 0.3333, 0.0, 0.4743], ["C", 0.1667, 0.1667, 0.4743], ["C", 0.3333, 0.5, 0.4743], ["C", 0.5, 0.8333, 0.4743], ["C", 0.5, 0.3333, 0.4743], ["C", 0.6667, 0.6667, 0.4743], ["C", 0.8333, 0.0, 0.4743], ["C", 0.6667, 0.1667, 0.4743], ["C", 0.8333, 0.5, 0.4743], ["C", 0.0, 0.8333, 0.4743], ["C", 0.0, 0.3333, 0.4743], ["Si", 0.1667, 0.6667, 0.4332], ["Si", 0.3333, 0.0, 0.4332], ["Si", 0.1667, 0.1667, 0.4332], ["Si", 0.3333, 0.5, 0.4332], ["Si", 0.5, 0.8333, 0.4332], ["Si", 0.5, 0.3333, 0.4332], ["Si", 0.6667, 0.6667, 0.4332], ["Si", 0.8333, 0.0, 0.4332], ["Si", 0.6667, 0.1667, 0.4332], ["Si", 0.8333, 0.5, 0.4332], ["Si", 0.0, 0.8333, 0.4332], ["Si", 0.0, 0.3333, 0.4332], ["C", 1.0, 0.5, 0.4196], ["C", 0.1667, 0.8333, 0.4196], ["C", 0.0, 0.0, 0.4196], ["C", 0.1667, 0.3333, 0.4196], ["C", 0.3333, 0.6667, 0.4196], ["C", 0.3333, 0.1667, 0.4196], ["C", 0.5, 0.5, 0.4196], ["C", 0.6667, 0.8333, 0.4196], ["C", 0.5, 1.0, 0.4196], ["C", 0.6667, 0.3333, 0.4196], ["C", 0.8333, 0.6667, 0.4196], ["C", 0.8333, 0.1667, 0.4196], ["Si", 1.0, 0.5, 0.3782], ["Si", 0.1667, 0.8333, 0.3782], ["Si", 0.0, 0.0, 0.3782], ["Si", 0.1667, 0.3333, 0.3782], ["Si", 0.3333, 0.6667, 0.3782], ["Si", 0.3333, 0.1667, 0.3782], ["Si", 0.5, 0.5, 0.3782], ["Si", 0.6667, 0.8333, 0.3782], ["Si", 0.5, 1.0, 0.3782], ["Si", 0.6667, 0.3333, 0.3782], ["Si", 0.8333, 0.6667, 0.3782], ["Si", 0.8333, 0.1667, 0.3782], ["C", 0.1667, 0.6667, 0.3645], ["C", 0.3333, 0.0, 0.3645], ["C", 0.1667, 0.1667, 0.3645], ["C", 0.3333, 0.5, 0.3645], ["C", 0.5, 0.8333, 0.3645], ["C", 0.5, 0.3333, 0.3645], ["C", 0.6667, 0.6667, 0.3645], ["C", 0.8333, 0.0, 0.3645], ["C", 0.6667, 0.1667, 0.3645], ["C", 0.8333, 0.5, 0.3645], ["C", 0.0, 0.8333, 0.3645], ["C", 0.0, 0.3333, 0.3645], ["H", 0.1667, 0.6667, 0.3411], ["H", 0.3333, 0.0, 0.3411], ["H", 0.1667, 0.1667, 0.3411], ["H", 0.3333, 0.5, 0.3411], ["H", 0.5, 0.8333, 0.3411], ["H", 0.5, 0.3333, 0.3411], ["H", 0.6667, 0.6667, 0.3411], ["H", 0.8333, 0.0, 0.3411], ["H", 0.6667, 0.1667, 0.3411], ["H", 0.8333, 0.5, 0.3411], ["H", 0.0, 0.8333, 0.3411], ["H", 0.0, 0.3333, 0.3411], ["Si", 0.0004, 0.508, 0.9982], ["Si", 0.1624, 0.8343, 0.998], ["Si", 0.0007, 0.0092, 0.9982], ["Si", 0.1664, 0.3371, 0.0003], ["Si", 0.3327, 0.668, 0.0009], ["Si", 0.3366, 0.1709, 0.9998], ["Si", 0.5014, 0.5022, 0.0016], ["Si", 0.6692, 0.8358, 0.0014], ["Si", 0.503, 0.0011, 0.0006], ["Si", 0.6707, 0.3377, 0.003], ["Si", 0.8343, 0.6691, 0.0005], ["Si", 0.8364, 0.1728, 0.0006], ["C", 0.1674, 0.6712, 0.0129], ["C", 0.333, 0.0008, 0.0121], ["C", 0.1689, 0.1703, 0.0132], ["C", 0.3332, 0.5013, 0.014], ["C", 0.5007, 0.8341, 0.0142], ["C", 0.5016, 0.3358, 0.0142], ["C", 0.6679, 0.6686, 0.0144], ["C", 0.8344, 0.0043, 0.0136], ["C", 0.6682, 0.1684, 0.0142], ["C", 0.8359, 0.5044, 0.0147], ["C", 0.0003, 0.8405, 0.0125], ["C", 0.0014, 0.3405, 0.0136], ["Si", 0.1664, 0.6674, 0.0545], ["Si", 0.3326, 0.9995, 0.0543], ["Si", 0.1668, 0.1668, 0.0547], ["Si", 0.3328, 0.4999, 0.0552], ["Si", 0.4999, 0.8334, 0.0553], ["Si", 0.4999, 0.3337, 0.0554], ["Si", 0.6671, 0.667, 0.0553], ["Si", 0.8339, 0.0007, 0.055], ["Si", 0.6673, 0.1667, 0.0554], ["Si", 0.8344, 0.501, 0.0554], ["Si", 0.0003, 0.8352, 0.0543], ["Si", 0.0003, 0.3352, 0.0548], ["C", 0.1667, 0.5, 0.0686], ["C", 0.3333, 0.8333, 0.0686], ["C", 0.1667, 1.0, 0.0686], ["C", 0.3333, 0.3333, 0.0686], ["C", 0.5, 0.6667, 0.0686], ["C", 0.5, 0.1667, 0.0686], ["C", 0.6667, 0.5, 0.0686], ["C", 0.8333, 0.8333, 0.0686], ["C", 0.6667, 1.0, 0.0686], ["C", 0.8333, 0.3333, 0.0686], ["C", 0.0, 0.6667, 0.0686], ["C", 0.0, 0.1667, 0.0686], ["Si", 0.1667, 0.5, 0.1099], ["Si", 0.3333, 0.8333, 0.1099], ["Si", 0.1667, 1.0, 0.1099], ["Si", 0.3333, 0.3333, 0.1099], ["Si", 0.5, 0.6667, 0.1099], ["Si", 0.5, 0.1667, 0.1099], ["Si", 0.6667, 0.5, 0.1099], ["Si", 0.8333, 0.8333, 0.1099], ["Si", 0.6667, 1.0, 0.1099], ["Si", 0.8333, 0.3333, 0.1099], ["Si", 0.0, 0.6667, 0.1099], ["Si", 0.0, 0.1667, 0.1099], ["C", 0.1667, 0.6667, 0.1236], ["C", 0.3333, 0.0, 0.1236], ["C", 0.1667, 0.1667, 0.1236], ["C", 0.3333, 0.5, 0.1236], ["C", 0.5, 0.8333, 0.1236], ["C", 0.5, 0.3333, 0.1236], ["C", 0.6667, 0.6667, 0.1236], ["C", 0.8333, 0.0, 0.1236], ["C", 0.6667, 0.1667, 0.1236], ["C", 0.8333, 0.5, 0.1236], ["C", 0.0, 0.8333, 0.1236], ["C", 0.0, 0.3333, 0.1236], ["Si", 0.1667, 0.6667, 0.1648], ["Si", 0.3333, 0.0, 0.1648], ["Si", 0.1667, 0.1667, 0.1648], ["Si", 0.3333, 0.5, 0.1648], ["Si", 0.5, 0.8333, 0.1648], ["Si", 0.5, 0.3333, 0.1648], ["Si", 0.6667, 0.6667, 0.1648], ["Si", 0.8333, 0.0, 0.1648], ["Si", 0.6667, 0.1667, 0.1648], ["Si", 0.8333, 0.5, 0.1648], ["Si", 0.0, 0.8333, 0.1648], ["Si", 0.0, 0.3333, 0.1648], ["C", 1.0, 0.5, 0.1784], ["C", 0.1667, 0.8333, 0.1784], ["C", 0.0, 0.0, 0.1784], ["C", 0.1667, 0.3333, 0.1784], ["C", 0.3333, 0.6667, 0.1784], ["C", 0.3333, 0.1667, 0.1784], ["C", 0.5, 0.5, 0.1784], ["C", 0.6667, 0.8333, 0.1784], ["C", 0.5, 1.0, 0.1784], ["C", 0.6667, 0.3333, 0.1784], ["C", 0.8333, 0.6667, 0.1784], ["C", 0.8333, 0.1667, 0.1784], ["Si", 1.0, 0.5, 0.2198], ["Si", 0.1667, 0.8333, 0.2198], ["Si", 0.0, 0.0, 0.2198], ["Si", 0.1667, 0.3333, 0.2198], ["Si", 0.3333, 0.6667, 0.2198], ["Si", 0.3333, 0.1667, 0.2198], ["Si", 0.5, 0.5, 0.2198], ["Si", 0.6667, 0.8333, 0.2198], ["Si", 0.5, 1.0, 0.2198], ["Si", 0.6667, 0.3333, 0.2198], ["Si", 0.8333, 0.6667, 0.2198], ["Si", 0.8333, 0.1667, 0.2198], ["C", 0.1667, 0.6667, 0.2335], ["C", 0.3333, 0.0, 0.2335], ["C", 0.1667, 0.1667, 0.2335], ["C", 0.3333, 0.5, 0.2335], ["C", 0.5, 0.8333, 0.2335], ["C", 0.5, 0.3333, 0.2335], ["C", 0.6667, 0.6667, 0.2335], ["C", 0.8333, 0.0, 0.2335], ["C", 0.6667, 0.1667, 0.2335], ["C", 0.8333, 0.5, 0.2335], ["C", 0.0, 0.8333, 0.2335], ["C", 0.0, 0.3333, 0.2335], ["H", 0.1667, 0.6667, 0.2569], ["H", 0.3333, 0.0, 0.2569], ["H", 0.1667, 0.1667, 0.2569], ["H", 0.3333, 0.5, 0.2569], ["H", 0.5, 0.8333, 0.2569], ["H", 0.5, 0.3333, 0.2569], ["H", 0.6667, 0.6667, 0.2569], ["H", 0.8333, 0.0, 0.2569], ["H", 0.6667, 0.1667, 0.2569], ["H", 0.8333, 0.5, 0.2569], ["H", 0.0, 0.8333, 0.2569], ["H", 0.0, 0.3333, 0.2569], ["O", 0.6662, 0.1421, 0.9187], ["O", 0.5056, 0.3332, 0.6844], ["O", 0.4971, 0.8451, 0.9205], ["O", 0.2556, 0.0186, 0.8706], ["O", 0.975, 0.6109, 0.7529], ["O", 0.8084, 0.7488, 0.8553], ["O", 0.3415, 0.6611, 0.9648], ["Si", 0.8819, 0.5689, 0.7833], ["Nb", 0.3175, 0.7638, 0.782], ["O", 0.6275, 0.3101, 0.6318], ["Si", 0.1748, 0.8404, 0.8708], ["O", 0.7723, 0.9725, 0.7786], ["Si", 0.7853, 0.7638, 0.714], ["O", 0.9991, 0.0437, 0.9625], ["O", 0.8565, 0.1299, 0.8566], ["O", 0.0995, 0.0427, 0.7737], ["O", 0.8165, 0.0826, 0.6902], ["O", 0.2152, 0.8303, 0.7236], ["O", 0.1614, 0.3201, 0.633], ["O", 0.8351, 0.6797, 0.6313], ["O", 0.7562, 0.7363, 0.679], ["Nb", 0.1085, 0.6072, 0.7211], ["O", 0.1636, 0.221, 0.8632], ["Si", 0.0552, 0.4443, 0.8142], ["O", 0.3518, 0.1837, 0.9644], ["O", 0.7322, 0.8758, 0.8951], ["O", 0.9885, 0.1664, 0.7438], ["O", 0.4407, 0.8643, 0.8146], ["Si", 0.6212, 0.6761, 0.6556], ["O", 0.4944, 0.8745, 0.6794], ["Si", 0.6375, 0.3333, 0.6666], ["O", 0.2051, 0.5909, 0.8055], ["O", 0.2594, 0.1024, 0.7263], ["O", 0.8565, 0.183, 0.9648], ["O", 0.0539, 0.4271, 0.8499], ["O", 0.9961, 0.503, 0.6335], ["O", 0.3858, 0.0306, 0.9225], ["Si", 0.5152, 0.9994, 0.9303], ["O", 0.8061, 0.1463, 0.6336], ["Nb", 0.4486, 0.2698, 0.724], ["Nb", 0.0097, 0.2589, 0.8726], ["O", 0.2992, 0.1737, 0.6352], ["O", 0.9564, 0.863, 0.7236], ["O", 0.5523, 0.949, 0.8716], ["O", 0.8665, 0.4828, 0.9132], ["O", 0.0024, 0.9728, 0.8873], ["O", 0.955, 0.9684, 0.821], ["O", 0.2767, 0.7794, 0.8613], ["O", 0.7022, 0.8441, 0.7273], ["O", 0.1111, 0.7691, 0.903], ["O", 0.2226, 0.8675, 0.7781], ["Si", 0.6438, 0.8369, 0.7603], ["O", 0.6793, 0.3367, 0.9674], ["O", 0.0173, 0.0289, 0.6336], ["O", 0.7151, 0.6067, 0.7292], ["Si", 0.3728, 0.1729, 0.9299], ["O", 0.0145, 0.6806, 0.6924], ["Nb", 0.9904, 0.2152, 0.7065], ["Si", 0.0016, 0.1914, 0.9495], ["O", 0.3394, 0.6858, 0.635], ["O", 0.5208, 0.0014, 0.9656], ["O", 0.8544, 0.7256, 0.9134], ["O", 0.7858, 0.4767, 0.6723], ["O", 0.9233, 0.4687, 0.8033], ["O", 0.4961, 0.8427, 0.7603], ["O", 0.5647, 0.2198, 0.738], ["Si", 0.4363, 0.8311, 0.8487], ["O", 0.5487, 0.5333, 0.6338], ["O", 0.1352, 0.8194, 0.9625], ["O", 0.6141, 0.6826, 0.7745], ["O", 0.6642, 0.8232, 0.9653], ["O", 0.6598, 0.82, 0.6345], ["Si", 0.1544, 0.1765, 0.6476], ["O", 0.9961, 0.2267, 0.9155], ["O", 0.9954, 0.5288, 0.963], ["O", 0.9052, 0.717, 0.7994], ["Nb", 0.1373, 0.9229, 0.7432], ["O", 0.1274, 0.7998, 0.6342], ["Si", 0.6237, 0.5494, 0.7595], ["O", 0.0339, 0.2876, 0.8015], ["Nb", 0.6527, 0.0419, 0.663], ["O", 0.4808, 0.6334, 0.676], ["O", 0.2345, 0.6184, 0.7496], ["Nb", 0.9603, 0.6361, 0.6551], ["O", 0.518, 0.0073, 0.6319], ["Nb", 0.5047, 0.6704, 0.9456], ["Si", 0.1683, 0.0958, 0.8824], ["O", 0.2374, 0.6325, 0.6889], ["O", 0.527, 0.3123, 0.9181], ["Nb", 0.9707, 0.0905, 0.7886], ["O", 0.0059, 0.3974, 0.7102], ["O", 0.4777, 0.7084, 0.8587], ["O", 0.6375, 0.1901, 0.6797], ["O", 0.1299, 0.1926, 0.6821], ["Nb", 0.706, 0.3295, 0.9281], ["Si", 0.5618, 0.8076, 0.8881], ["Si", 0.3815, 0.7064, 0.6699], ["O", 0.4648, 0.4183, 0.7501], ["Nb", 0.9828, 0.6801, 0.9357], ["O", 0.06, 0.7965, 0.8447], ["Si", 0.8466, 0.8246, 0.8876], ["Si", 0.9299, 0.8076, 0.8294], ["O", 0.1481, 0.3254, 0.9645], ["O", 0.2403, 0.171, 0.9135], ["O", 0.7069, 0.4852, 0.7785], ["O", 0.8399, 0.6644, 0.9653], ["O", 0.5011, 0.5127, 0.9656], ["O", 0.5106, 0.6378, 0.9073]]}, "structure_after_r2scan": {"lattice_angstrom": [[9.228, 5.328, 0.0], [-9.228, 5.328, 0.0], [0.0, 0.0, 45.827]], "sites_fractional": [["Si", 0.9971, 0.4981, 0.5978], ["Si", 0.1579, 0.8269, 0.5995], ["Si", 0.0007, 0.0023, 0.5974], ["Si", 0.1661, 0.3324, 0.5976], ["Si", 0.3371, 0.668, 0.6], ["Si", 0.3283, 0.1666, 0.5986], ["Si", 0.5061, 0.5021, 0.5976], ["Si", 0.6682, 0.8323, 0.597], ["Si", 0.5018, 0.0002, 0.5976], ["Si", 0.6589, 0.3276, 0.5971], ["Si", 0.8287, 0.668, 0.5949], ["Si", 0.8294, 0.1628, 0.5976], ["C", 0.1676, 0.6652, 0.5856], ["C", 0.3297, 0.9975, 0.5868], ["C", 0.1656, 0.167, 0.583], ["C", 0.3348, 0.5007, 0.5858], ["C", 0.5004, 0.8325, 0.5846], ["C", 0.4954, 0.3311, 0.5841], ["C", 0.6651, 0.6678, 0.582], ["C", 0.8332, 0.999, 0.584], ["C", 0.6659, 0.1663, 0.5832], ["C", 0.8296, 0.4981, 0.5844], ["C", 0.9987, 0.8343, 0.5838], ["C", 0.9982, 0.3321, 0.5851], ["Si", 0.1674, 0.6666, 0.5438], ["Si", 0.3322, 0.9993, 0.544], ["Si", 0.1667, 0.1668, 0.5427], ["Si", 0.3338, 0.5003, 0.5437], ["Si", 0.4999, 0.8328, 0.5433], ["Si", 0.4984, 0.3327, 0.5431], ["Si", 0.6661, 0.6671, 0.542], ["Si", 0.8333, 0.9996, 0.5429], ["Si", 0.6666, 0.1665, 0.5427], ["Si", 0.8324, 0.4991, 0.543], ["Si", 0.0002, 0.8341, 0.5429], ["Si", 0.9995, 0.333, 0.5433], ["C", 0.1667, 0.5, 0.5294], ["C", 0.3333, 0.8333, 0.5294], ["C", 0.1667, 1.0, 0.5294], ["C", 0.3333, 0.3333, 0.5294], ["C", 0.5, 0.6667, 0.5294], ["C", 0.5, 0.1667, 0.5294], ["C", 0.6667, 0.5, 0.5294], ["C", 0.8333, 0.8333, 0.5294], ["C", 0.6667, 1.0, 0.5294], ["C", 0.8333, 0.3333, 0.5294], ["C", 0.0, 0.6667, 0.5294], ["C", 0.0, 0.1667, 0.5294], ["Si", 0.1667, 0.5, 0.4881], ["Si", 0.3333, 0.8333, 0.4881], ["Si", 0.1667, 1.0, 0.4881], ["Si", 0.3333, 0.3333, 0.4881], ["Si", 0.5, 0.6667, 0.4881], ["Si", 0.5, 0.1667, 0.4881], ["Si", 0.6667, 0.5, 0.4881], ["Si", 0.8333, 0.8333, 0.4881], ["Si", 0.6667, 1.0, 0.4881], ["Si", 0.8333, 0.3333, 0.4881], ["Si", 0.0, 0.6667, 0.4881], ["Si", 0.0, 0.1667, 0.4881], ["C", 0.1667, 0.6667, 0.4743], ["C", 0.3333, 0.0, 0.4743], ["C", 0.1667, 0.1667, 0.4743], ["C", 0.3333, 0.5, 0.4743], ["C", 0.5, 0.8333, 0.4743], ["C", 0.5, 0.3333, 0.4743], ["C", 0.6667, 0.6667, 0.4743], ["C", 0.8333, 0.0, 0.4743], ["C", 0.6667, 0.1667, 0.4743], ["C", 0.8333, 0.5, 0.4743], ["C", 0.0, 0.8333, 0.4743], ["C", 0.0, 0.3333, 0.4743], ["Si", 0.1667, 0.6667, 0.4332], ["Si", 0.3333, 0.0, 0.4332], ["Si", 0.1667, 0.1667, 0.4332], ["Si", 0.3333, 0.5, 0.4332], ["Si", 0.5, 0.8333, 0.4332], ["Si", 0.5, 0.3333, 0.4332], ["Si", 0.6667, 0.6667, 0.4332], ["Si", 0.8333, 0.0, 0.4332], ["Si", 0.6667, 0.1667, 0.4332], ["Si", 0.8333, 0.5, 0.4332], ["Si", 0.0, 0.8333, 0.4332], ["Si", 0.0, 0.3333, 0.4332], ["C", 1.0, 0.5, 0.4196], ["C", 0.1667, 0.8333, 0.4196], ["C", 0.0, 0.0, 0.4196], ["C", 0.1667, 0.3333, 0.4196], ["C", 0.3333, 0.6667, 0.4196], ["C", 0.3333, 0.1667, 0.4196], ["C", 0.5, 0.5, 0.4196], ["C", 0.6667, 0.8333, 0.4196], ["C", 0.5, 1.0, 0.4196], ["C", 0.6667, 0.3333, 0.4196], ["C", 0.8333, 0.6667, 0.4196], ["C", 0.8333, 0.1667, 0.4196], ["Si", 1.0, 0.5, 0.3782], ["Si", 0.1667, 0.8333, 0.3782], ["Si", 0.0, 0.0, 0.3782], ["Si", 0.1667, 0.3333, 0.3782], ["Si", 0.3333, 0.6667, 0.3782], ["Si", 0.3333, 0.1667, 0.3782], ["Si", 0.5, 0.5, 0.3782], ["Si", 0.6667, 0.8333, 0.3782], ["Si", 0.5, 1.0, 0.3782], ["Si", 0.6667, 0.3333, 0.3782], ["Si", 0.8333, 0.6667, 0.3782], ["Si", 0.8333, 0.1667, 0.3782], ["C", 0.1667, 0.6667, 0.3645], ["C", 0.3333, 0.0, 0.3645], ["C", 0.1667, 0.1667, 0.3645], ["C", 0.3333, 0.5, 0.3645], ["C", 0.5, 0.8333, 0.3645], ["C", 0.5, 0.3333, 0.3645], ["C", 0.6667, 0.6667, 0.3645], ["C", 0.8333, 0.0, 0.3645], ["C", 0.6667, 0.1667, 0.3645], ["C", 0.8333, 0.5, 0.3645], ["C", 0.0, 0.8333, 0.3645], ["C", 0.0, 0.3333, 0.3645], ["H", 0.1667, 0.6667, 0.3411], ["H", 0.3333, 0.0, 0.3411], ["H", 0.1667, 0.1667, 0.3411], ["H", 0.3333, 0.5, 0.3411], ["H", 0.5, 0.8333, 0.3411], ["H", 0.5, 0.3333, 0.3411], ["H", 0.6667, 0.6667, 0.3411], ["H", 0.8333, 0.0, 0.3411], ["H", 0.6667, 0.1667, 0.3411], ["H", 0.8333, 0.5, 0.3411], ["H", 0.0, 0.8333, 0.3411], ["H", 0.0, 0.3333, 0.3411], ["Si", 0.0006, 0.5038, 0.9989], ["Si", 0.1627, 0.8315, 0.9983], ["Si", 0.0004, 0.0054, 0.9985], ["Si", 0.1659, 0.3333, 0.0002], ["Si", 0.332, 0.6651, 0.0013], ["Si", 0.3362, 0.1672, 0.9995], ["Si", 0.5009, 0.4986, 0.002], ["Si", 0.6683, 0.8323, 0.0014], ["Si", 0.5032, 0.998, 0.0007], ["Si", 0.6701, 0.3342, 0.0025], ["Si", 0.8347, 0.666, 0.0003], ["Si", 0.8361, 0.1694, 0.0005], ["C", 0.1671, 0.6684, 0.0133], ["C", 0.3334, 0.9982, 0.0121], ["C", 0.1693, 0.1674, 0.0132], ["C", 0.3324, 0.4981, 0.0141], ["C", 0.5004, 0.8315, 0.0144], ["C", 0.5011, 0.3323, 0.0141], ["C", 0.6683, 0.6657, 0.0144], ["C", 0.8338, 0.001, 0.0136], ["C", 0.6682, 0.1659, 0.0141], ["C", 0.8353, 0.501, 0.0146], ["C", 0.0002, 0.8375, 0.0126], ["C", 0.0013, 0.337, 0.0137], ["Si", 0.1665, 0.6669, 0.0546], ["Si", 0.3326, 0.999, 0.0543], ["Si", 0.167, 0.1664, 0.0545], ["Si", 0.3325, 0.4992, 0.0552], ["Si", 0.4999, 0.8329, 0.0552], ["Si", 0.4999, 0.333, 0.0553], ["Si", 0.6673, 0.6665, 0.0552], ["Si", 0.8335, 1.0, 0.0549], ["Si", 0.6673, 0.1663, 0.0552], ["Si", 0.8341, 0.5003, 0.0552], ["Si", 0.0001, 0.8347, 0.0543], ["Si", 0.0002, 0.3346, 0.0548], ["C", 0.1667, 0.5, 0.0686], ["C", 0.3333, 0.8333, 0.0686], ["C", 0.1667, 1.0, 0.0686], ["C", 0.3333, 0.3333, 0.0686], ["C", 0.5, 0.6667, 0.0686], ["C", 0.5, 0.1667, 0.0686], ["C", 0.6667, 0.5, 0.0686], ["C", 0.8333, 0.8333, 0.0686], ["C", 0.6667, 1.0, 0.0686], ["C", 0.8333, 0.3333, 0.0686], ["C", 0.0, 0.6667, 0.0686], ["C", 0.0, 0.1667, 0.0686], ["Si", 0.1667, 0.5, 0.1099], ["Si", 0.3333, 0.8333, 0.1099], ["Si", 0.1667, 1.0, 0.1099], ["Si", 0.3333, 0.3333, 0.1099], ["Si", 0.5, 0.6667, 0.1099], ["Si", 0.5, 0.1667, 0.1099], ["Si", 0.6667, 0.5, 0.1099], ["Si", 0.8333, 0.8333, 0.1099], ["Si", 0.6667, 1.0, 0.1099], ["Si", 0.8333, 0.3333, 0.1099], ["Si", 0.0, 0.6667, 0.1099], ["Si", 0.0, 0.1667, 0.1099], ["C", 0.1667, 0.6667, 0.1236], ["C", 0.3333, 0.0, 0.1236], ["C", 0.1667, 0.1667, 0.1236], ["C", 0.3333, 0.5, 0.1236], ["C", 0.5, 0.8333, 0.1236], ["C", 0.5, 0.3333, 0.1236], ["C", 0.6667, 0.6667, 0.1236], ["C", 0.8333, 0.0, 0.1236], ["C", 0.6667, 0.1667, 0.1236], ["C", 0.8333, 0.5, 0.1236], ["C", 0.0, 0.8333, 0.1236], ["C", 0.0, 0.3333, 0.1236], ["Si", 0.1667, 0.6667, 0.1648], ["Si", 0.3333, 0.0, 0.1648], ["Si", 0.1667, 0.1667, 0.1648], ["Si", 0.3333, 0.5, 0.1648], ["Si", 0.5, 0.8333, 0.1648], ["Si", 0.5, 0.3333, 0.1648], ["Si", 0.6667, 0.6667, 0.1648], ["Si", 0.8333, 0.0, 0.1648], ["Si", 0.6667, 0.1667, 0.1648], ["Si", 0.8333, 0.5, 0.1648], ["Si", 0.0, 0.8333, 0.1648], ["Si", 0.0, 0.3333, 0.1648], ["C", 1.0, 0.5, 0.1784], ["C", 0.1667, 0.8333, 0.1784], ["C", 0.0, 0.0, 0.1784], ["C", 0.1667, 0.3333, 0.1784], ["C", 0.3333, 0.6667, 0.1784], ["C", 0.3333, 0.1667, 0.1784], ["C", 0.5, 0.5, 0.1784], ["C", 0.6667, 0.8333, 0.1784], ["C", 0.5, 1.0, 0.1784], ["C", 0.6667, 0.3333, 0.1784], ["C", 0.8333, 0.6667, 0.1784], ["C", 0.8333, 0.1667, 0.1784], ["Si", 1.0, 0.5, 0.2198], ["Si", 0.1667, 0.8333, 0.2198], ["Si", 0.0, 0.0, 0.2198], ["Si", 0.1667, 0.3333, 0.2198], ["Si", 0.3333, 0.6667, 0.2198], ["Si", 0.3333, 0.1667, 0.2198], ["Si", 0.5, 0.5, 0.2198], ["Si", 0.6667, 0.8333, 0.2198], ["Si", 0.5, 1.0, 0.2198], ["Si", 0.6667, 0.3333, 0.2198], ["Si", 0.8333, 0.6667, 0.2198], ["Si", 0.8333, 0.1667, 0.2198], ["C", 0.1667, 0.6667, 0.2335], ["C", 0.3333, 0.0, 0.2335], ["C", 0.1667, 0.1667, 0.2335], ["C", 0.3333, 0.5, 0.2335], ["C", 0.5, 0.8333, 0.2335], ["C", 0.5, 0.3333, 0.2335], ["C", 0.6667, 0.6667, 0.2335], ["C", 0.8333, 0.0, 0.2335], ["C", 0.6667, 0.1667, 0.2335], ["C", 0.8333, 0.5, 0.2335], ["C", 0.0, 0.8333, 0.2335], ["C", 0.0, 0.3333, 0.2335], ["H", 0.1667, 0.6667, 0.2569], ["H", 0.3333, 0.0, 0.2569], ["H", 0.1667, 0.1667, 0.2569], ["H", 0.3333, 0.5, 0.2569], ["H", 0.5, 0.8333, 0.2569], ["H", 0.5, 0.3333, 0.2569], ["H", 0.6667, 0.6667, 0.2569], ["H", 0.8333, 0.0, 0.2569], ["H", 0.6667, 0.1667, 0.2569], ["H", 0.8333, 0.5, 0.2569], ["H", 0.0, 0.8333, 0.2569], ["H", 0.0, 0.3333, 0.2569], ["O", 0.6664, 0.1304, 0.9185], ["O", 0.497, 0.2928, 0.6847], ["O", 0.4987, 0.836, 0.9205], ["O", 0.2493, 0.9898, 0.8701], ["O", 0.0022, 0.6225, 0.7529], ["O", 0.7996, 0.7264, 0.8551], ["O", 0.3382, 0.6561, 0.9653], ["Si", 0.9007, 0.5515, 0.7818], ["Nb", 0.3306, 0.7277, 0.7826], ["O", 0.627, 0.3008, 0.6317], ["Si", 0.1751, 0.8124, 0.8716], ["O", 0.7811, 0.9334, 0.7793], ["Si", 0.7977, 0.7389, 0.7132], ["O", 0.999, 0.037, 0.9628], ["O", 0.8581, 0.1001, 0.8565], ["O", 0.1005, 0.9967, 0.7735], ["O", 0.8271, 0.0625, 0.6893], ["O", 0.2387, 0.8004, 0.7242], ["O", 0.1623, 0.3138, 0.6333], ["O", 0.8157, 0.6747, 0.6308], ["O", 0.7966, 0.7357, 0.6777], ["Nb", 0.1428, 0.586, 0.7189], ["O", 0.164, 0.196, 0.8621], ["Si", 0.068, 0.4134, 0.8128], ["O", 0.3496, 0.1752, 0.964], ["O", 0.7284, 0.8494, 0.8965], ["O", 0.9961, 0.1327, 0.7441], ["O", 0.4583, 0.8356, 0.8138], ["Si", 0.6645, 0.6746, 0.6513], ["O", 0.5095, 0.866, 0.6791], ["Si", 0.6383, 0.3194, 0.6665], ["O", 0.2259, 0.5557, 0.8065], ["O", 0.2591, 0.0519, 0.7283], ["O", 0.8575, 0.1783, 0.9647], ["O", 0.0514, 0.3971, 0.8485], ["O", 0.9856, 0.5012, 0.6338], ["O", 0.3851, 0.0171, 0.9229], ["Si", 0.5168, 0.9896, 0.9306], ["O", 0.8135, 0.1424, 0.6328], ["Nb", 0.4433, 0.2194, 0.724], ["Nb", 0.0105, 0.2333, 0.8721], ["O", 0.3026, 0.1692, 0.6345], ["O", 0.9663, 0.8268, 0.7237], ["O", 0.5543, 0.928, 0.8708], ["O", 0.8669, 0.4659, 0.9136], ["O", 0.9979, 0.9528, 0.8867], ["O", 0.9663, 0.9404, 0.8215], ["O", 0.2793, 0.7611, 0.8583], ["O", 0.717, 0.8198, 0.727], ["O", 0.1235, 0.7455, 0.9044], ["O", 0.2347, 0.8303, 0.7804], ["Si", 0.6548, 0.8012, 0.76], ["O", 0.679, 0.3302, 0.9669], ["O", 0.0197, 0.0247, 0.6332], ["O", 0.7155, 0.5749, 0.7254], ["Si", 0.3707, 0.1591, 0.9298], ["O", 0.0359, 0.6473, 0.6909], ["Nb", 0.9979, 0.1893, 0.7072], ["Si", 0.0011, 0.1834, 0.9495], ["O", 0.3528, 0.675, 0.6358], ["O", 0.5229, 0.9947, 0.9657], ["O", 0.8616, 0.7061, 0.9123], ["O", 0.775, 0.4759, 0.6717], ["O", 0.9469, 0.4476, 0.7991], ["O", 0.5045, 0.8026, 0.7597], ["O", 0.5651, 0.1717, 0.7356], ["Si", 0.4412, 0.8079, 0.8481], ["O", 0.5488, 0.5251, 0.6321], ["O", 0.1379, 0.8152, 0.9626], ["O", 0.6251, 0.6445, 0.7725], ["O", 0.6605, 0.8159, 0.9654], ["O", 0.6767, 0.8214, 0.6335], ["Si", 0.1587, 0.1703, 0.6472], ["O", 0.9967, 0.2104, 0.9151], ["O", 0.9996, 0.5229, 0.9635], ["O", 0.9049, 0.683, 0.8013], ["Nb", 0.1357, 0.8667, 0.7457], ["O", 0.1143, 0.7934, 0.6343], ["Si", 0.6337, 0.5123, 0.7565], ["O", 0.045, 0.2555, 0.8009], ["Nb", 0.6662, 0.0343, 0.6621], ["O", 0.5308, 0.6414, 0.6747], ["O", 0.2379, 0.5758, 0.7511], ["Nb", 0.9549, 0.6327, 0.6562], ["O", 0.5236, 0.0021, 0.6326], ["Nb", 0.4993, 0.6613, 0.9464], ["Si", 0.1651, 0.0703, 0.8817], ["O", 0.2778, 0.6073, 0.6903], ["O", 0.5222, 0.2986, 0.9172], ["Nb", 0.9798, 0.0561, 0.7881], ["O", 0.0198, 0.3741, 0.7105], ["O", 0.4783, 0.6853, 0.8595], ["O", 0.6669, 0.1911, 0.6788], ["O", 0.1411, 0.1793, 0.6823], ["Nb", 0.7023, 0.3174, 0.9275], ["Si", 0.5596, 0.7879, 0.8888], ["Si", 0.4168, 0.6962, 0.6692], ["O", 0.4744, 0.376, 0.7496], ["Nb", 0.9882, 0.6683, 0.9369], ["O", 0.0455, 0.7553, 0.8484], ["Si", 0.8441, 0.8025, 0.8874], ["Si", 0.9271, 0.7758, 0.8307], ["O", 0.1466, 0.3195, 0.9644], ["O", 0.2349, 0.1469, 0.9128], ["O", 0.7289, 0.4572, 0.7741], ["O", 0.8434, 0.6599, 0.9651], ["O", 0.4989, 0.5055, 0.966], ["O", 0.4966, 0.6193, 0.9085]]}, "definitions": "The barrier for holes is the channel's valence edge less the insulator's, and that for electrons is the insulator's conduction edge less the channel's. By our own rule, the glass's valence edge passes over one filled level for every 20 anions, which in oxides usually puts it 0.2 to 0.7 eV under the highest, and with nitrogen can put it further. Its conduction edge passes over up to as many empty levels that are spread over fewer than ten atoms.", "run_times": ["r²SCAN and HSE06 on the channel's crystal (8 atoms): 8 s on 16 vCPUs (Intel Xeon).", "melt, quench and vibrations of the glass with PET-MAD, 6 runs (112 atoms): 2,250 to 2,415 s each on 4 vCPUs (AMD EPYC).", "r²SCAN relaxation of the glass in the DFT code, 6 runs (112 atoms): 151 to 645 s each on 16 vCPUs (AMD EPYC, Intel Xeon).", "levels of the glass in the DFT code, once with HSE06 and twice with dielectric-dependent PBE0, 6 runs (112 atoms): 336 to 1,456 s each on 16 vCPUs (AMD EPYC, Intel Xeon).", "melt and quench of the insulator on the channel with PET-MAD, 10 runs (276 atoms): 1,371 to 2,962 s each on 16 vCPUs (AMD EPYC).", "r²SCAN relaxation of the stack in the DFT code, 10 runs (372 atoms): 212 to 426 s each on 16 vCPUs (Intel Xeon)."]}